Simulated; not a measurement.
{"formula": "Hf5TiN5", "space_group": "C2/m", "property": "plasma frequency and Fermi velocity", "method": {"name": "r²SCAN", "program": "The DFT code and BoltzTraP2 26.3.1", "known_error": "In our tests on 28 metals, its plasma frequencies missed the measured ones by 13% in the median and were mostly too high, most of all in the magnets Fe and FeSn, at 1.7 and 2.6 times the measured."}, "notes": ["BoltzTraP2 interpolated the bands from 3172 irreducible k-points. The sums over the Fermi surface are at 300 K, without spin–orbit coupling. The plasma frequency is Drude's, unscreened. All electrons are taken to have one mean free path λ, which isn't calculated. Correlations that make electrons heavier are left out."], "structure": {"cell": {"a": 9.977, "b": 4.524, "c": 6.31, "beta": 108.8}, "sites": [["Hf", "2a", 0, 0, 0], ["Hf", "4i", 0.3313, 0, 0.1699], ["Hf", "4i", 0.332, 0, 0.6634], ["Ti", "2c", 0, 0, 0.5], ["N", "2d", 0, 0.5, 0.5], ["N", "4i", 0.1643, 0, 0.8279], ["N", "4i", 0.168, 0, 0.3388]], "relaxed_in": "r²SCAN", "starting_structure": "a calculated one from the Alexandria database"}, "values": {"plasma_frequency_eV": 3.9, "rms_fermi_velocity_1e5_m_per_s": 4.7, "resistivity_times_mean_free_path_1e-16_ohm_m2": 16.9, "lowest_plasma_frequency_eV": 3.38, "highest_plasma_frequency_eV": 4.42, "resistivity_times_mean_free_path_along_best_axis_1e-16_ohm_m2": 13.9, "resistivity_times_mean_free_path_along_worst_axis_1e-16_ohm_m2": 21.5}, "ground_state": {"method": "r²SCAN", "program": "dft", "energy_above_hull_meV_per_atom": 71, "magnetic_order": "none"}, "notes_on_the_results": {"notes": ["The plasma frequency is 4.42 eV at 21° from [10−1], 3.84 along b and 3.38 at 6° from [101], with a root mean square of 3.90. On their own k-mesh, these sums have 0.32 states per eV and atom at the Fermi level.", "The resistivity times λ is 13.9 × 10⁻¹⁶ Ω m² at 20° from [10−1], 16.9 along b and 21.5 at 7° from [101], with a harmonic mean of 16.9."]}, "run_times": {"this_property": ["r²SCAN single point with band energies, 8 runs (11 atoms, 336 k-points): from 10 s (bands at 152 k-points) to 46 s (bands at 1,146 k-points) on 16 vCPUs (AMD EPYC), summing to 3.4 min.", "BoltzTraP2, band interpolation and Boltzmann transport, 3 runs (11 atoms, 5 bands): from 5 s (152 irreducible k-points) to 9 s (1,146 irreducible k-points) on 4 vCPUs (Intel Xeon), summing to 20 s.", "BoltzTraP2, band interpolation and Boltzmann transport (11 atoms, 5 bands, 3,172 irreducible k-points): 43 s on 32 vCPUs (AMD EPYC).", "Together these used 79 vCPU-minutes."]}}